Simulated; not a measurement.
{"material": "amorphous Al₆₄Hf₃₆ oxide", "family": "amorphous high-κ oxides", "design": {"base": "Al", "second": "Hf", "second_percent": 36, "third": null, "third_percent": 0, "fourth": null, "fourth_percent": 0, "nitrogen": 0}, "nominal_atomic_percent": {"Al": 23.88, "Hf": 13.43, "O": 62.69}, "method": "The learned potential PET-MAD-S 1.6 cooled 6 melts of about 100 atoms (starting temperature 4100 to 4300 K) at 89 to 95 K/ps, with its pressure corrected to DFT's, to 45% of their starting temperature, and then to 300 K in a few ps. r²SCAN+rVV10 then relaxed each glass's atoms and volume at 0 K. Springs kept the hot anions from pairing. So fast a quench leaves more disorder than a real glass has, and the composition may really crystallise or unmix. VASP then calculated the cells in r²SCAN+rVV10 at one k-point, without spin. A cell counts as relaxed if no force is over 0.15 eV/Å. A learned potential proposes how the ions follow a strain or a field, and directions in which it slides are pinned. That can leave one cell's modulus a fifth too high. The moduli are Voigt's averages, an upper bound. Neighbours are counted within 1.32 times the cation's usual distance to its three nearest anions, and their means are over the cations. The mean bond length averages each kind of bond's median. The formation energy is from the elements' crystals and molecules, whose runs had their own cutoff and k-meshes, with no correction. The electrons' responses are plain r²SCAN's. The spectrum is of independent electrons on a finer mesh, with the empty bands raised by HSE06's shift. Tauc's line is fitted where α is 30,000 to 200,000 per cm, and no gap is given where it ends well below the cells' lowest transitions. The index is at 633 nm, from ε∞ in a finite field, with that spectrum's dispersion.", "check_against_measurements": {"summary": "Against measurements on dense films and bulk glasses of oxides and oxynitrides, this method's mean error, and its root-mean-square error in a change, were: density 1% low and 5% (45 cases); Young's modulus 18% low and 21% (29 cases); index 1% high and 3% (34 cases); dielectric constant κ 3% low and 37% (76 cases); Tauc gap 13% low and 23% (31 cases, and 1 with no value). Over amorphous materials of all sorts, they were 1% high and 2% for 50 bond lengths, and 1% high and 13% for 53 coordination numbers. No formation energy or thermal conductivity was compared.", "properties": {"density": {"bar": "met", "least_change_taken_as_resolved": "12%"}, "Young's modulus": {"bar": "missed, with an error in a change of 21% (23% among films), against a bar of 11% and 64% for predicting no change", "least_change_taken_as_resolved": "26%"}, "refractive index": {"bar": "missed, with an error in a change of 4.1% among films, against a bar of 3.5% and 19% for predicting no change", "least_change_taken_as_resolved": "7%"}, "dielectric constant κ": {"bar": "missed, with an error in a change of 37% (45% among films), against a bar of 15% and 90% for predicting no change", "least_change_taken_as_resolved": "57%"}, "Tauc gap": {"bar": "missed, with an error in a change of 23%, against a bar of 9% and 39% for predicting no change", "least_change_taken_as_resolved": "26%"}, "mean bond length": {"bar": "missed, with an error in a change of 2.7% among films, against a bar of 2% and 22% for predicting no change", "least_change_taken_as_resolved": "4%"}, "mean coordination number": {"bar": "missed, with an error in a change of 13% (15% among films), against a bar of 10% and 69% for predicting no change", "least_change_taken_as_resolved": "17%"}}}, "density_g_per_cm3": {"mean": 5.945, "standard_error": 0.054, "cells": 6}, "youngs_modulus_gpa": {"mean": 154.467, "standard_error": 6.242, "cells": 6}, "refractive_index": {"mean": 1.853, "standard_error": 0.006, "cells": 4}, "static_dielectric_constant": {"mean": 12.286, "standard_error": 0.571, "cells": 4}, "tauc_gap_ev": {"mean": 5.91, "standard_error": 0.04, "cells": 4}, "mean_coordination": {"mean": 5.249, "standard_error": 0.035, "cells": 6}, "mean_bond_length_angstrom": {"mean": 1.941, "standard_error": 0.003, "cells": 6}, "formation_energy_ev_per_atom": {"mean": -3.414, "standard_error": 0.007, "cells": 6}, "reuss_lower_bound_on_youngs_modulus_gpa": 134.263, "neighbours": {"Al": {"O": {"number": 4.66, "median_distance_angstrom": 1.817}}, "Hf": {"O": {"number": 6.296, "median_distance_angstrom": 2.104}}, "O": {"Al": {"number": 1.775, "median_distance_angstrom": 1.817}, "Hf": {"number": 1.349, "median_distance_angstrom": 2.104}}}, "spectrum": {"note": "Near and below the gap it includes the defect states that so fast a quench leaves.", "photon_energy_ev": [4.9, 5.4, 5.9, 6.4, 6.9, 7.4, 7.9, 8.4, 8.9], "epsilon_2": [0.0, 0.0, 0.028, 0.245, 0.861, 1.713, 2.555, 3.104, 3.258]}, "notes_on_the_results": {"remarks": ["HSE06's highest filled and lowest empty levels at Γ, which may be a defect's, lie 5.52, 5.79, 5.54, 5.60 eV apart in the cells. It puts the six levels on each side of the gap 1.16 eV further apart, on average, than r²SCAN does.", "Tauc's line is fitted to the cells' mean r²SCAN spectrum of independent electrons, raised by that much, where α is 30,000 to 200,000 cm⁻¹. α first reaches 10,000 cm⁻¹ at 6.05 eV and 100,000 cm⁻¹ at 6.80 eV.", "The cells' own indices are 1.870, 1.845, 1.845, 1.851, and those cells' mean density is 5.921 g/cm³."]}, "run_times": ["melt and quench on the learned potential PET-MAD-S 1.6, 6 runs (99 to 102 atoms): 6,459 to 9,044 s each on 4 vCPUs (AMD EPYC).", "r²SCAN+rVV10 relaxation in VASP, 6 runs (99 to 102 atoms): 198 to 369 s each on 16 vCPUs (AMD EPYC, Intel Xeon).", "r²SCAN response to a field in VASP, 4 runs (99 to 102 atoms): 593 to 1,551 s each on 16 vCPUs (AMD EPYC, Intel Xeon).", "r²SCAN+rVV10 force constants in VASP, 4 runs (99 to 102 atoms): 431 to 593 s each on 16 vCPUs (AMD EPYC, Intel Xeon).", "r²SCAN+rVV10 elastic constants in VASP, 6 runs (99 to 102 atoms): 603 to 1,334 s each on 16 vCPUs (AMD EPYC, Intel Xeon).", "HSE06 levels in VASP, 4 runs (99 to 102 atoms): 114 to 205 s each on 16 vCPUs (AMD EPYC).", "r²SCAN optical spectrum in VASP, 4 runs (99 to 102 atoms): 380 to 662 s each on 16 vCPUs (AMD EPYC, Intel Xeon)."]}